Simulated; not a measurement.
{"formula": "Ca3Ir2Zn3", "space_group": "Pnma", "property": "orbital make-up of the electronic states", "method": {"name": "r²SCAN, with Löwdin's projections of the states", "program": "our DFT code", "known_error": "In our tests on 61 crystals, our DFT code and VASP agreed within 0.05 eV on a centre and 1 point on a share nine times in ten, but another choice of orbitals often changes a share by 10 to 60% of itself, and typically moves a centre by 0.1 eV, or by 0.3 for an early metal's d and 0.7 for a metal's p."}, "notes": ["Our DFT code projects the states on free atoms' orbitals, made orthogonal by Löwdin's method, and our own script averages over energy, so counts and shares are approximate.", "A shell's centre is the mean energy of the middle 80% of its filled states, over all its element's atoms, and its marks are the means around their 10% and 90% points. Its count includes its share of the bonds, so a formally empty shell has one too.", "In our tests against measurement (in arXiv:1505.05245 and arXiv:2007.11150), r²SCAN put the d states of Zn and Cd 1.6 to 3.2 eV too high.", "Energies are from the Fermi level, and states are counted down to −12 eV, or −17 for Zn 3d. A shell may have gaps between its marks, so its centre is a mean and needn't be a level. Weight in a distant band can pull a mark far out, and the centre too.", "Densities of states are of both spins, and are converged to about 5%, except beside narrow peaks and in dips. Those at the Fermi level are averaged over about 0.1 eV, so beside a steep edge they take in its tail.", "The empty d shell of Ca is projected on for the shares, and not for the counts.", "The d shell of Ca is wide enough to take in part of the neighbours' states, so its weight at the Fermi level can be too high.", "These states are calculated without spin–orbit coupling, which would split Ir 5d."], "caution": "Some of these results are doubtful; see the notes after them.", "structure": {"cell": {"a": 7.851, "b": 15.211, "c": 5.683}, "sites": [["Ca", "4c", 0.1802, 0.25, 0.126], ["Ca", "8d", 0.0389, 0.1049, 0.6133], ["Ir", "8d", 0.1187, 0.6062, 0.8888], ["Zn", "4c", 0.3411, 0.25, 0.588], ["Zn", "8d", 0.173, 0.0369, 0.1096]], "relaxed_in": "r²SCAN", "starting_structure": "a calculated one from the Alexandria database"}, "values": {"filled_shells": {"Ir 5d": {"electrons_per_atom": 8.8, "centre_eV": -2.08, "lower_mark_eV": -3.7, "upper_mark_eV": -1.1}, "Zn 3d": {"electrons_per_atom": 10.0, "centre_eV": -7.16, "lower_mark_eV": -7.3, "upper_mark_eV": -6.9}}, "states_at_the_fermi_level_per_eV_per_atom": 0.42, "mean_states_per_eV_per_atom_in_ranges_from_the_fermi_level": {"−1.5 to 0 eV": 0.57, "−0.3 to 0 eV": 0.34, "0 to 0.3 eV": 0.45, "0 to 1.5 eV": 0.48}, "shares_at_the_fermi_level_percent": {"Ca 3d": 28, "Ir 5d": 24, "Zn 3d": 1, "the rest": 47}, "states_at_the_fermi_level_per_eV_per_atom_of_its_element": {"Ca 3d": 0.31, "Ir 5d": 0.39, "Zn 3d": 0.011}}, "ground_state": {"method": "r²SCAN", "program": "our DFT code", "energy_above_hull_meV_per_atom": 31, "magnetic_order": "none"}, "notes_on_the_results": {"notes": ["Within 1.5 eV of the Fermi level the density of states, per eV and atom and averaged over about 0.1 eV, is highest (1.19) at the lower end of that range. Within 1.5 eV of the Fermi level it is lowest (0.29) at −0.25 eV.", "The rest of the states lies in shells that aren't named, such as most elements' outer s, or in no orbital, as between the atoms. At the Fermi level it is so large that the named shells are a poor description. Most metals' empty p shells aren't projected on, so their neighbours' counts and shares take in part of that weight."]}, "run_times": {"this_property": ["Our DFT code, r²SCAN single point with density of states, 2 runs (32 atoms, 90 k-points, 540-point k-mesh for the density of states): 4.4 to 5.2 min each on 16 vCPUs (Intel Xeon).", "Of these, the runs added for the analysis of the shells (methods run: r²SCAN) used 83 vCPU-minutes.", "Of these, the runs added for the analysis of the Fermi level (methods run: r²SCAN) used 71 vCPU-minutes.", "A calculation may also rest on runs that weren't added for it."]}}